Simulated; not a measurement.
{"formula": "C22H42Si2", "space_group": "P-1", "property": "relaxed structure and formation energy", "method": {"name": "r²SCAN+rVV10", "program": "dft", "known_error": "On molecular and organic crystals with hydrogen in our tests, none with a Hubbard U, it put 14 formation energies 0.1 eV per atom below their measured enthalpies, and made volumes 5% too small, on average. Its competing phases and elements may have used any of our builds. Put on one zero, their energies agreed within 0.13 meV per atom in nine of ten, but about one magnetic run in fifty ended in another state."}, "notes": ["The hull is built from a list of measured and predicted phases of these elements, in the same method. Most of those were relaxed by a learned potential and then loosely by DFT, which in a few left the potential's cell as it was.", "The formation energy leaves out zero-point energy, which matters with so much hydrogen.", "The cohesive energy is relative to free atoms, and not to free molecules.", "An organic compound can lie far above the hull and still keep, since its bonds change only over high barriers.", "The groups are judged by their atoms' distances, and leave out bonds to metals.", "A label such as C1 counts that element's sites, in the structure's order.", "The formation energy is relative to diamond Si, graphite and H₂ molecules.", "Our list of phases has no other structure of this formula, so none was compared.", "In a crystal of molecules, the gap in r²SCAN+rVV10 was typically 35 to 45% narrower than by G₀W₀ in our tests."], "values": {"formation_energy_eV_per_atom": -0.109, "energy_above_hull_meV_per_atom": 116, "cohesive_energy_eV_per_atom": 4.31, "band_gap_eV": 3.72, "gap_is_direct": true, "least_direct_gap_eV": 3.72, "density_g_per_cm3": 1.09, "volume_Å3_per_atom": 8.35, "magnetic_order": "none", "covalent_groups_of_non_metals_per_formula_unit": {"C22H42Si2": 1}, "dimensions_of_bonding": 0, "is_polar": false, "nearest_neighbours_Å": {"C–H": 1.09, "C–C": 1.22, "Si–C": 1.84}, "neighbours": {"Si": "4 C (1 at 1.84 and 3 at 1.89 Å) [SiC₄ tetrahedron, angles 105 to 117°]", "C1, C6 and C7": "1 H at 1.10 Å, 2 C at 1.53 Å (C–C–C 111°) and 1 Si at 1.89 Å", "C2, C3, C4, C5, C9 and C11": "3 H at 1.09 to 1.10 Å and 1 C at 1.53 Å", "C8": "1 C at 1.22 Å and 1 Si at 1.84 Å (C–C–Si 175°)", "C10": "2 C at 1.22 and 1.35 Å (179° apart)", "H1, H2, H3, H4, H5, H6, H7, H8, H9, H10, H11, H12, H13, H14, H15, H16, H17, H18, H19, H20 and H21": "1 C at 1.09 to 1.10 Å"}, "lowest_mixture_of_other_formulas": [{"formula": "CH4", "space_group": "I-43m", "share_of_atoms": 0.795, "formation_energy_eV_per_atom": -0.258, "structure_is_from": "the Materials Project"}, {"formula": "C", "share_of_atoms": 0.144}, {"formula": "SiC", "space_group": "P6_3mc", "share_of_atoms": 0.061, "formation_energy_eV_per_atom": -0.324, "structure_is_from": "the Materials Project"}], "energy_above_that_mixture_meV_per_atom": 116}, "structure": {"cell": {"a": 6.917, "b": 7.878, "c": 10.346, "alpha": 90.77, "beta": 83.16, "gamma": 80.17}, "sites": [["Si", "2i", 0.2508, 0.2206, 0.2304], ["C", "2i", 0.0149, 0.7299, 0.8038], ["C", "2i", 0.0283, 0.7551, 0.9492], ["C", "2i", 0.1134, 0.5477, 0.7549], ["C", "2i", 0.1269, 0.2049, 0.4999], ["C", "2i", 0.2404, 0.8598, 0.2427], ["C", "2i", 0.2635, 0.2913, 0.4042], ["C", "2i", 0.3617, 0.9895, 0.1801], ["C", "2i", 0.3831, 0.3567, 0.1213], ["C", "2i", 0.4201, 0.0609, 0.8004], ["C", "2i", 0.458, 0.4489, 0.0428], ["C", "2i", 0.4713, 0.2716, 0.4453], ["H", "2i", -0.0245, 0.2237, 0.4753], ["H", "2i", 0.027, 0.4517, 0.7941], ["H", "2i", 0.0485, 0.1185, 0.0122], ["H", "2i", 0.0387, 0.3415, -0.0048], ["H", "2i", 0.0928, 0.8228, 0.75], ["H", "2i", 0.0854, 0.8885, 0.2256], ["H", "2i", 0.1291, 0.5344, 0.6487], ["H", "2i", 0.121, 0.2564, 0.5991], ["H", "2i", 0.1822, 0.7412, 0.9682], ["H", "2i", 0.1789, 0.0659, 0.5015], ["H", "2i", 0.203, 0.4302, 0.4067], ["H", "2i", 0.2611, 0.5145, 0.7853], ["H", "2i", 0.2443, 0.8577, 0.3479], ["H", "2i", 0.3005, 0.7293, 0.2034], ["H", "2i", 0.3532, 0.9844, 0.0747], ["H", "2i", 0.3315, 0.967, 0.8402], ["H", "2i", 0.3573, 0.1863, 0.8482], ["H", "2i", 0.4027, 0.0719, 0.6971], ["H", "2i", 0.4284, 0.6709, 0.6236], ["H", "2i", 0.4671, 0.3336, 0.5413], ["H", "2i", 0.4644, 0.8641, 0.5476]], "relaxed_in": "r²SCAN+rVV10", "before_relaxation": {"source": "a measured one from the Crystallography Open Database", "space_group": "P-1", "cell": {"a": 7.121, "b": 7.906, "c": 10.694, "alpha": 89.14, "beta": 81.82, "gamma": 79.45}, "sites": [["Si", "2i", 0.2491, 0.2217, 0.2291], ["C", "2i", 0.0093, 0.7272, 0.8017], ["C", "2i", 0.0237, 0.755, 0.9407], ["C", "2i", 0.1074, 0.5444, 0.758], ["C", "2i", 0.1372, 0.1991, 0.4935], ["C", "2i", 0.2422, 0.8605, 0.2423], ["C", "2i", 0.2631, 0.2896, 0.3952], ["C", "2i", 0.3592, 0.9928, 0.1815], ["C", "2i", 0.3801, 0.3587, 0.1201], ["C", "2i", 0.4277, 0.0599, 0.8019], ["C", "2i", 0.456, 0.4484, 0.0434], ["C", "2i", 0.4663, 0.2743, 0.4291], ["H", "2i", 0.0053, 0.2169, 0.4729], ["H", "2i", 0.0307, 0.4617, 0.7973], ["H", "2i", 0.038, 0.127, 0.0338], ["H", "2i", 0.0415, 0.3263, 0.0077], ["H", "2i", 0.0807, 0.8091, 0.7514], ["H", "2i", 0.1068, 0.8956, 0.2301], ["H", "2i", 0.1173, 0.5358, 0.6658], ["H", "2i", 0.1358, 0.2472, 0.5776], ["H", "2i", 0.1598, 0.7363, 0.9527], ["H", "2i", 0.1904, 0.0756, 0.4926], ["H", "2i", 0.205, 0.4148, 0.402], ["H", "2i", 0.2368, 0.519, 0.7827], ["H", "2i", 0.2511, 0.8541, 0.3329], ["H", "2i", 0.2939, 0.7474, 0.2028], ["H", "2i", 0.3554, 0.9853, 0.0887], ["H", "2i", 0.3558, 0.9728, 0.8395], ["H", "2i", 0.3746, 0.1712, 0.8438], ["H", "2i", 0.4165, 0.0693, 0.7116], ["H", "2i", 0.4559, 0.6679, 0.6349], ["H", "2i", 0.4599, 0.3284, 0.5118], ["H", "2i", 0.4745, 0.8475, 0.5677]]}}, "measured": ["Measured at 100 K: a = 7.121 Å, b = 7.906 Å, c = 10.694 Å, α = 89.14°, β = 81.82° and γ = 79.45° (Acta Crystallographica E, 2010; COD 2226966). The relaxed volume is 5.9% smaller. In the measured cell, the relaxed fractional coordinates put every atom but H within 0.19 Å of its measured place, and every H within 0.34 Å. A measured place of H is often rough, above all where it was found with X-rays, which hardly see H and put it too near the atom that it is bonded to."], "notes_on_the_results": {"notes": ["DFT reaches this structure both by itself and after a learned potential has taken the relaxation's first steps. No distortion of lower symmetry was looked for, except any that an order of spins or orbitals brings, so the crystal may be unstable against one.", "Its volume ends 6% smaller than in the measured structure from which it began. The calculation leaves out thermal and zero-point expansion.", "The strongest bonds, judged by their lengths, form separate Si₂C₂₂H₄₂ groups, and the shortest contact between those is H–H at 2.11 Å. Between atoms other than H it is C–C at 3.56 Å.", "No moments survive from a start with parallel spins.", "The band gap is direct, at the zone-boundary point k = (0.5, 0.5, 0). Here k is in the reciprocal axes of the conventional cell."]}, "run_times": {"relaxation_and_ground_state": ["The learned potential PET-MAD, first guess at the structure, which DFT may not use (66 atoms): 56 s on 4 vCPUs (AMD EPYC).", "r²SCAN+rVV10 single point, 2 runs (66 atoms, 18 k-points, spin-polarised): 11 to 13 s each on 16 vCPUs (AMD EPYC).", "r²SCAN+rVV10 relaxation, 4 runs (66 atoms): from 14 s (18 k-points, 2 steps) to 22 s (80 k-points, 2 steps) on 16 vCPUs (AMD EPYC), summing to 75 s.", "r²SCAN+rVV10 single point with band energies, 2 runs (66 atoms, 18 k-points): 8 s (bands at 15 k-points) and 18 s (bands at 53 k-points) on 16 vCPUs (AMD EPYC).", "Together these used 37 vCPU-minutes."]}}